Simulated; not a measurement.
{"formula": "CaAg2MgF6", "space_group": "P2_1/c", "property": "Seebeck coefficient against doping and temperature", "of": {"carriers": "holes"}, "method": {"name": "Boltzmann equation at a constant relaxation time, on r²SCAN's bands with spin–orbit coupling", "program": "The DFT code and BoltzTraP2 26.3.1", "known_error": "In our only tests with gaps over 1 eV in r²SCAN, on three oxides and TiCoSb, whose gaps reach 2.2 eV, it fell short of all 14 measured coefficients, typically by a third. Our checks add no k-points between the lines that a note describes, so a value can occasionally be off by several times what they show, above all where many bands cross near an edge, as in a supercell."}, "notes": ["Each mass is that of one parabolic band with as many holes and the same conductivity or Seebeck coefficient.", "The values without an axis are for grains of all orientations side by side. In so low a symmetry the axes are the conductivity's principal ones, which are found anew at each doping and temperature.", "While one sign of carrier conducts, the coefficient depends on how the relaxation time changes with energy, and not on its length. The second set of values has scattering in proportion to the density of states, which in doped crystals missed measurements by more, nearly always falling short, and sometimes had the wrong sign.", "Doping only moves the Fermi level in the static crystal's bands, which is crude at 10²¹ per cm³. Phonon drag and polarons are left out, and whether the crystal can be so doped or so heated isn't calculated.", "The remaining notes are on the crystal's structure and ground state.", "r²SCAN puts Cu's and Ag's filled d levels too high, so such a compound's gap is typically 1 to 2 eV too narrow, and can close."], "caution": "Some of these results are doubtful; see the notes after them.", "values": {"net_doping_per_cm3": [1e+18, 1e+19, 1e+20, 1e+21], "seebeck_coefficient_microvolt_per_K": {"300 K": [824, 625, 427, 226], "600 K": [888, 690, 492, 294], "900 K": [931, 733, 534, 337]}, "seebeck_coefficient_with_scattering_by_density_of_states_microvolt_per_K": {"300 K": [807, 608, 410, 209], "600 K": [879, 680, 482, 285], "900 K": [932, 733, 535, 338]}, "seebeck_coefficient_by_axis_microvolt_per_K": {"best conducting": {"300 K": [819, 620, 421, 221], "600 K": [885, 686, 488, 290], "900 K": [929, 731, 532, 335]}, "second": {"300 K": [821, 622, 423, 222], "600 K": [865, 667, 468, 269], "900 K": [896, 698, 499, 300]}, "third": {"300 K": [915, 716, 519, 325], "600 K": [976, 778, 579, 381], "900 K": [999, 801, 602, 404]}}, "conductivity_over_relaxation_time_1e18_per_ohm_m_s": {"300 K": [0.00079, 0.0079, 0.079, 0.73], "600 K": [0.0004, 0.004, 0.04, 0.38], "900 K": [0.00029, 0.0029, 0.028, 0.28]}, "conductivity_over_relaxation_time_by_axis_1e18_per_ohm_m_s": {"best conducting": {"300 K": [0.0015, 0.015, 0.15, 1.4], "600 K": [0.00072, 0.0072, 0.071, 0.68], "900 K": [0.00051, 0.0051, 0.051, 0.49]}, "second": {"300 K": [0.00078, 0.0078, 0.077, 0.72], "600 K": [0.00036, 0.0036, 0.035, 0.34], "900 K": [0.00022, 0.0022, 0.022, 0.21]}, "third": {"300 K": [0.00012, 0.0012, 0.012, 0.11], "600 K": [0.00012, 0.0012, 0.012, 0.12], "900 K": [0.00013, 0.0013, 0.013, 0.13]}}, "fermi_level_below_the_valence_band_top_eV": {"300 K": [-0.21, -0.15, -0.09, -0.03], "600 K": [-0.47, -0.35, -0.23, -0.11], "900 K": [-0.74, -0.56, -0.38, -0.2]}, "conductivity_mass_in_electron_masses": {"300 K": [36, 36, 36, 38], "600 K": [71, 71, 71, 74], "900 K": [99, 99, 99, 100]}, "seebeck_mass_in_electron_masses": {"300 K": [13, 13, 13, 12], "600 K": [11, 11, 11, 10], "900 K": [9.9, 9.9, 9.9, 9.8]}, "highest_power_factor_over_relaxation_time_1e10_W_per_m_K2_s": {"300 K": 3.8, "600 K": 3.3, "900 K": 3.1}, "doping_at_that_power_factor_per_cm3": {"300 K": 1e+21, "600 K": 1e+21, "900 K": 1e+21}, "seebeck_coefficient_at_that_power_factor_microvolt_per_K": {"300 K": 226, "600 K": 294, "900 K": 337}, "gap_of_these_bands_eV": 2.68}, "structure": {"cell": {"a": 5.703, "b": 5.812, "c": 9.879, "beta": 124.78}, "sites": [["Ag", "4e", 0.2645, 0.0446, 0.7503], ["Ca", "2a", 0, 0, 0], ["Mg", "2d", 0.5, 0, 0.5], ["F", "4e", 0.1645, 0.0345, 0.2668], ["F", "4e", 0.2759, 0.6937, 0.0524], ["F", "4e", 0.3682, 0.2223, 0.0569]], "relaxed_in": "r²SCAN", "starting_structure": "a calculated one from the Alexandria database"}, "ground_state": {"method": "r²SCAN", "program": "dft", "energy_above_hull_meV_per_atom": 37, "magnetic_order": "none"}, "notes_on_the_results": {"notes": ["The holes are so heavy that they may hop rather than move in bands, which the calculation assumes.", "The bands have a gap of 2.68 eV, against a gap of 2.78 eV without spin–orbit coupling.", "Within 0.3 eV of their top, the valence bands have maxima at the zone-boundary point k = (0.5, 0, 0) (one valley, shared by 2 bands), at Γ (one valley, 0.08 eV lower), at the zone-boundary point k = (0, 0.5, 0.5) (one valley, 0.09 eV lower), at the zone-boundary point k = (0.5, 0.5, −0.5) (one valley, 0.10 eV lower) and further off at other points. Here k is in the reciprocal axes of the conventional cell. Valleys with a barrier of under 15 meV between them count as one. Where two bands cross, the interpolation can make the crossing look like a valley.", "The sums count the calculated bands' states within 1.2 eV of the band edges, with BoltzTraP2's limit on the Fermi function's argument (fd._FD_XMAX) set to 60. For the second set, our script finds the mean squared velocity at each energy in bins of 0.005 meV, on up to eight randomly shifted k-meshes.", "BoltzTraP2 interpolated the bands from 454 k-points that symmetry leaves distinct, and misses further points near the edges by about 1 meV. The crystal's lattice planes lie up to 8.1 Å apart, so each k-point near a band edge was put on a line of 12 across the zone, at right angles to those planes. As a check, the sums were repeated with lines of half as many, and with a Fourier series that is smoother from one line to the next, each time with other random shifts. That changes the given tables of Seebeck coefficients and conductivities by 2% or less, with a coefficient's size taken as at least 86 μV/K and at most 500.", "The highest power factor is sought among the dopings of 10¹⁷ to 10²¹ per cm³ that give the coefficient the carriers' own sign, and leave the Fermi level within 0.5 eV of the gap. At 300, 600 and 900 K it is still rising at one of those limits."]}, "run_times": {"this_property": ["r²SCAN+SOC single point with band energies, 3 runs (20 atoms, 36 k-points): from 30 s (bands at 86 k-points) to 67 s (bands at 48 k-points) on 16 vCPUs, summing to 2.5 min.", "r²SCAN+SOC single point with band energies, 2 runs (20 atoms, 36 k-points, bands at 163 k-points): 1.7 to 2.9 min each on 16 vCPUs (Intel Xeon).", "BoltzTraP2, band interpolation and Boltzmann transport, 3 runs (20 atoms, 22 bands): from 33 s (454 irreducible k-points) to 37 s (307 irreducible k-points) on 4 vCPUs (AMD EPYC), summing to 1.8 min.", "BoltzTraP2, band interpolation and search for valleys (20 atoms, 22 bands, 134 irreducible k-points): 3 s on 4 vCPUs (AMD EPYC).", "Together these used 2.0 vCPU-hours."]}}